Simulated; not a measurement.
{"material": "amorphous SiO₂/largely crystalline HfO₂ with an oxide layer of 50% P and 50% Tc", "family": "dipole layers between amorphous silica and largely crystalline hafnia", "design": {"dopant": "P", "codopant": "Tc", "share": 50}, "added_cations_1e14_per_cm2": {"P": 3.63, "Tc": 3.63}, "method": "Learned potentials made this structure. NEP89 quenched the two films, and PET-MAD relaxed them, and then, with every mass set to 25 u, melted the middle of the stack at 5000 K, held it at 3200 K for 4.5 ps, cooled it to 1400 K in 9 ps and then to 100 K, and relaxed it. r²SCAN at 500 eV (PAW, Γ point, dipole correction) then relaxed it for up to 12 steps, towards 0.12 eV/Å. Atoms tagged 0 stayed where the potentials put them, and those tagged 2 moved as one body. The undoped stacks' and crystalline oxides' values were calculated beforehand in the DFT code, with the same PAW files. A threshold shift is the vacuum step of a blank, which is the same stack with a layer of HfO₂, less this stack's. In trials with P alone, no chain of bonds joined the silica to the hafnia in 3 of 16 cells. The shift of such a cell is that of two separate faces with the oxide between them, and not of a bonded gate stack. In trials with Tc alone, no chain of bonds joined the silica to the hafnia in 8 of 11 cells. The shift of such a cell is that of two separate faces with the oxide between them, and not of a bonded gate stack.", "check_against_measurements": "This method missed its check: for six elements, differences between mean shifts were 0.32 V off, where 0.25 was allowed and predicting no change gives 0.44. That supports a large change's direction, and not its size. The other quantities are unchecked. No measured shift was compared for P. No measured shift was compared for Tc.", "limits": "There is no silicon channel, gate metal or fixed charge, and the layer was put at the interface by hand. The potentials have no explicit long-range electrostatics. PET-MAD's energies favour large dipoles more than r²SCAN's do, so it probably exaggerates differences between layers. The slab's free faces can set its gap. The melt's height is fixed by an assumed volume for each oxide, which the added thickness mostly repeats.", "note": "This is one small glass. Its step scatters from glass to glass by 0.6 to 1.2 V, depending on the layer, so only the mean of many is a prediction. A state's shares are as the DFT code divides it among the atoms, and another division would give other shares.", "zero_of_the_shifts": "The blank only adds HfO₂ to HfO₂, which should shift nothing, yet its vacuum step lies 0.26 ± 0.05 V from that of the stack with no layer, for an unknown cause. So the zero of these shifts is unsure by about that much, and those from the blank were mostly more negative than the measured ones.", "left_out_of_the_mean_because": "the gap was under 0.2 eV", "r2SCAN": {"vacuum_step_hafnia_less_silica_eV": -3.247, "slab_gap_eV": 0.025, "highest_filled_state_shares": {"Si": 0.05, "O": 0.95, "Hf": 0.0, "Tc": 0.0, "P": 0.0}, "lowest_empty_state_shares": {"Si": 0.0, "O": 0.47, "Hf": 0.02, "Tc": 0.51, "P": 0.01}, "threshold_shift_V": 1.165, "largest_force_left_eV_per_angstrom": 0.089, "dopants": {"P": {"effective_coordination_number": 3.87, "oxygen_bond_angstrom": 1.535, "share_of_its_oxygens_on_Si": 0.0, "share_of_its_oxygens_on_Hf": 0.81}, "Tc": {"effective_coordination_number": 3.77, "oxygen_bond_angstrom": 1.712, "share_of_its_oxygens_on_Si": 0.0, "share_of_its_oxygens_on_Hf": 0.38}}, "Si_O_Si_bridges": 47, "oxygens_on_one_Si": 2, "O_O_bonds": 0}, "structure_from_the_learned_potentials": {"cell_angstrom": [10.5, 10.5, 31.0], "elements": "Si Si Si O O Si O Si O O O O O Si O Si O Si O O O Si O O Si O O O O O Si Si Si O Si Si O Si O O O O Si O Si O O O O O Si Si O O O Si Si O O O Si O O Si O O O O O O O O Hf O O O Hf O O O O O O O O O O O Hf Hf O O O O Hf O Hf Hf Hf Hf Hf O O O O Hf O Hf O Hf Hf O O O O Hf O O Hf O Hf Hf Hf O O Hf Hf O Hf Hf O O O O Hf O O O O O O O O O Tc O O O P O O O Tc O O O O O O O O P O O O Tc O O Tc O O O O O P P", "tags": "10000010011110101010001000001111110011000001101000111111111011110110100012221221221222211111122111212121121212221121112221122111221221211122122111111111111111111111111111111111", "positions_angstrom": [[4.333, 6.239, 11.731], [4.351, 6.326, 8.644], [2.448, 8.462, 7.796], [2.838, 4.144, 5.956], [7.627, 9.33, 5.098], [5.653, 1.527, 7.545], [5.124, 0.774, 8.845], [7.677, 0.293, 5.792], [6.146, 0.677, 6.226], [0.633, 4.268, 12.43], [8.499, 4.941, 11.955], [3.904, 6.36, 10.183], [4.09, 7.688, 12.471], [7.079, 5.138, 5.898], [7.683, 9.781, 10.771], [1.261, 4.443, 6.205], [2.062, 4.077, 10.279], [0.442, 7.311, 6.146], [4.374, 9.513, 10.598], [1.574, 8.473, 6.412], [0.241, 3.421, 5.404], [9.214, 2.897, 5.721], [3.645, 8.22, 18.506], [8.537, 1.519, 5.061], [8.112, 7.9, 5.728], [5.745, 7.101, 8.486], [7.882, 7.853, 7.349], [10.353, 6.924, 7.597], [9.992, 3.724, 10.11], [10.273, 10.351, 11.277], [0.148, 7.488, 9.085], [9.168, 10.017, 10.145], [7.539, 6.221, 11.485], [0.382, 6.108, 9.897], [7.291, 6.694, 8.338], [4.309, 4.074, 6.634], [5.947, 9.537, 12.763], [7.503, 9.279, 12.302], [3.362, 9.729, 8.144], [4.557, 2.524, 6.946], [8.149, 4.062, 5.336], [8.451, 0.153, 7.21], [8.473, 1.536, 8.078], [9.536, 8.582, 9.498], [3.796, 0.077, 9.474], [7.405, 5.312, 7.49], [1.498, 8.351, 9.099], [3.285, 7.091, 7.71], [7.002, 2.208, 8.148], [9.685, 7.836, 5.294], [4.404, 9.291, 12.186], [9.706, 3.804, 11.73], [7.812, 6.443, 9.869], [3.346, 5.064, 12.352], [9.351, 2.275, 12.288], [9.845, 0.708, 12.58], [2.354, 1.088, 13.338], [9.115, 0.96, 9.418], [0.745, 0.754, 13.426], [4.376, 4.826, 8.068], [2.179, 3.962, 11.91], [5.949, 5.859, 11.785], [2.58, 2.499, 12.539], [0.74, 4.558, 9.44], [0.984, 4.418, 7.825], [2.687, 1.025, 10.068], [3.328, 10.328, 12.889], [9.368, 2.627, 7.318], [7.831, 7.643, 12.292], [7.318, 6.586, 5.163], [1.026, 5.926, 5.568], [5.529, 4.662, 5.708], [4.018, 1.185, 20.606], [3.839, 6.423, 24.116], [6.326, 1.177, 25.875], [3.839, 9.923, 24.118], [6.893, 9.859, 21.879], [6.368, 6.424, 23.918], [1.121, 6.419, 23.939], [3.11, 6.488, 20.469], [6.325, 4.675, 25.873], [3.527, 1.169, 25.936], [7.884, 1.03, 22.19], [8.766, 8.171, 25.939], [1.081, 4.67, 25.895], [6.326, 8.18, 25.868], [9.096, 2.916, 24.124], [7.412, 1.72, 14.544], [3.987, 8.305, 20.603], [3.502, 0.742, 16.608], [2.274, 4.686, 21.981], [5.223, 4.788, 22.071], [2.85, 10.018, 20.363], [6.368, 9.93, 23.914], [2.378, 6.42, 25.519], [2.789, 1.304, 14.916], [6.776, 6.577, 21.886], [1.465, 2.773, 21.815], [10.213, 1.168, 24.419], [1.242, 9.955, 21.855], [7.619, 9.921, 25.503], [5.75, 6.923, 20.136], [1.123, 9.921, 23.938], [8.6, 7.614, 18.767], [0.526, 6.793, 19.926], [2.378, 2.919, 25.518], [2.596, 8.259, 22.1], [10.21, 4.668, 24.421], [7.859, 8.166, 22.076], [7.619, 6.421, 25.506], [2.378, 9.92, 25.519], [9.095, 9.919, 24.122], [0.143, 8.181, 22.33], [8.337, 5.818, 20.524], [6.37, 2.919, 23.916], [4.063, 4.756, 20.477], [5.789, 2.504, 20.212], [0.137, 1.155, 22.306], [7.618, 2.918, 25.505], [3.526, 8.17, 25.935], [4.957, 4.673, 24.399], [6.889, 2.626, 21.925], [1.477, 6.59, 21.856], [1.123, 2.915, 23.937], [3.841, 2.922, 24.12], [6.535, 6.647, 18.293], [5.831, 2.721, 18.232], [5.104, 2.192, 16.12], [4.956, 8.174, 24.397], [4.958, 1.173, 24.399], [5.279, 8.25, 22.235], [1.082, 8.172, 25.896], [8.765, 4.668, 25.937], [5.49, 4.718, 18.726], [10.212, 8.171, 24.421], [3.122, 2.99, 20.42], [5.287, 1.116, 22.24], [0.843, 3.064, 17.28], [1.082, 1.172, 25.896], [8.768, 1.167, 25.937], [0.443, 5.738, 16.946], [9.096, 6.42, 24.126], [3.525, 4.672, 25.934], [5.46, 9.996, 20.075], [10.22, 8.101, 19.091], [6.74, 4.412, 15.091], [1.72, 0.471, 17.57], [9.234, 4.18, 15.517], [6.669, 10.0, 18.972], [5.121, 7.01, 16.87], [6.468, 8.764, 18.114], [8.552, 3.271, 20.657], [2.088, 5.536, 16.753], [2.625, 1.201, 22.131], [0.44, 8.374, 17.608], [7.479, 3.269, 17.157], [2.807, 4.976, 18.199], [5.257, 2.774, 13.289], [8.58, 10.247, 13.151], [4.082, 1.617, 18.358], [0.707, 2.099, 19.876], [8.809, 4.607, 21.333], [0.036, 9.542, 20.025], [7.833, 9.96, 19.933], [7.768, 4.629, 22.504], [0.552, 1.682, 18.182], [4.094, 9.334, 16.325], [2.734, 7.266, 16.356], [6.113, 2.736, 14.707], [9.502, 1.145, 17.866], [10.231, 4.707, 21.967], [6.619, 0.757, 18.135], [7.752, 5.725, 16.972], [2.464, 4.539, 15.461], [3.948, 7.984, 17.055], [7.981, 4.402, 16.223]]}, "structure_after_r2SCAN": {"cell_angstrom": [10.5, 10.5, 31.0], "elements": "Si Si Si O O Si O Si O O O O O Si O Si O Si O O O Si O O Si O O O O O Si Si Si O Si Si O Si O O O O Si O Si O O O O O Si Si O O O Si Si O O O Si O O Si O O O O O O O O Hf O O O Hf O O O O O O O O O O O Hf Hf O O O O Hf O Hf Hf Hf Hf Hf O O O O Hf O Hf O Hf Hf O O O O Hf O O Hf O Hf Hf Hf O O Hf Hf O Hf Hf O O O O Hf O O O O O O O O O Tc O O O P O O O Tc O O O O O O O O P O O O Tc O O Tc O O O O O P P", "tags": "10000010011110101010001000001111110011000001101000111111111011110110100012221221221222211111122111212121121212221121112221122111221221211122122111111111111111111111111111111111", "positions_angstrom": [[4.354, 6.246, 11.722], [4.351, 6.326, 8.644], [2.448, 8.462, 7.796], [2.838, 4.144, 5.956], [7.627, 9.33, 5.098], [5.653, 1.527, 7.545], [5.122, 0.785, 8.854], [7.677, 0.293, 5.792], [6.146, 0.677, 6.226], [0.655, 4.27, 12.398], [8.506, 4.922, 11.953], [3.913, 6.374, 10.185], [4.125, 7.691, 12.478], [7.079, 5.138, 5.898], [7.714, 9.783, 10.782], [1.261, 4.443, 6.205], [2.075, 4.102, 10.241], [0.442, 7.311, 6.146], [4.449, 9.479, 10.581], [1.574, 8.473, 6.412], [0.241, 3.421, 5.404], [9.214, 2.897, 5.721], [3.828, 8.477, 18.233], [8.537, 1.519, 5.061], [8.112, 7.9, 5.728], [5.745, 7.101, 8.486], [7.882, 7.853, 7.349], [10.353, 6.924, 7.597], [10.002, 3.718, 10.096], [10.3, 10.341, 11.252], [0.153, 7.486, 9.08], [9.187, 10.017, 10.125], [7.555, 6.208, 11.474], [0.372, 6.111, 9.902], [7.291, 6.694, 8.338], [4.309, 4.074, 6.634], [5.995, 9.528, 12.766], [7.55, 9.262, 12.303], [3.362, 9.729, 8.144], [4.557, 2.524, 6.946], [8.149, 4.062, 5.336], [8.451, 0.153, 7.21], [8.473, 1.536, 8.078], [9.538, 8.581, 9.486], [3.83, 0.038, 9.477], [7.405, 5.312, 7.49], [1.505, 8.344, 9.102], [3.285, 7.091, 7.71], [7.002, 2.208, 8.148], [9.685, 7.836, 5.294], [4.462, 9.28, 12.17], [9.726, 3.801, 11.712], [7.821, 6.442, 9.868], [3.352, 5.086, 12.344], [9.389, 2.267, 12.275], [9.884, 0.7, 12.553], [2.399, 1.109, 13.213], [9.119, 0.966, 9.419], [0.804, 0.75, 13.375], [4.376, 4.826, 8.068], [2.197, 3.991, 11.862], [5.964, 5.856, 11.784], [2.615, 2.515, 12.428], [0.737, 4.57, 9.424], [0.984, 4.418, 7.825], [2.707, 0.932, 10.14], [3.392, 10.337, 12.855], [9.368, 2.627, 7.318], [7.861, 7.625, 12.29], [7.318, 6.586, 5.163], [1.026, 5.926, 5.568], [5.529, 4.662, 5.708], [4.246, 1.472, 20.323], [4.081, 6.721, 23.836], [6.568, 1.474, 25.595], [4.081, 10.22, 23.838], [7.128, 10.173, 21.591], [6.611, 6.721, 23.638], [1.364, 6.717, 23.66], [3.319, 6.776, 20.191], [6.567, 4.972, 25.593], [3.769, 1.467, 25.656], [8.121, 1.338, 21.934], [9.008, 8.468, 25.659], [1.323, 4.967, 25.616], [6.568, 8.477, 25.588], [9.338, 3.214, 23.844], [7.475, 1.85, 14.316], [4.209, 8.585, 20.33], [3.731, 0.976, 16.388], [2.506, 4.988, 21.731], [5.467, 5.066, 21.804], [3.064, 10.298, 20.093], [6.61, 10.228, 23.634], [2.62, 6.718, 25.239], [2.869, 1.436, 14.772], [7.012, 6.886, 21.606], [1.706, 3.067, 21.539], [10.455, 1.466, 24.139], [1.478, 10.249, 21.574], [7.861, 10.219, 25.223], [5.958, 7.183, 19.865], [1.365, 10.219, 23.658], [8.849, 7.922, 18.455], [0.752, 7.098, 19.629], [2.62, 3.216, 25.239], [2.834, 8.549, 21.835], [10.452, 4.965, 24.141], [8.089, 8.474, 21.8], [7.861, 6.718, 25.226], [2.62, 10.218, 25.24], [9.337, 10.216, 23.842], [0.378, 8.471, 22.044], [8.549, 6.121, 20.221], [6.612, 3.217, 23.636], [4.287, 5.054, 20.225], [6.049, 2.741, 19.921], [0.376, 1.45, 22.027], [7.86, 3.215, 25.225], [3.768, 8.468, 25.655], [5.199, 4.97, 24.12], [7.125, 2.926, 21.636], [1.705, 6.888, 21.575], [1.365, 3.212, 23.657], [4.083, 3.219, 23.84], [6.733, 6.899, 18.012], [6.005, 2.985, 17.938], [5.194, 2.492, 15.898], [5.198, 8.472, 24.117], [5.2, 1.47, 24.119], [5.517, 8.54, 21.955], [1.324, 8.469, 25.616], [9.007, 4.965, 25.657], [5.644, 4.976, 18.478], [10.454, 8.468, 24.141], [3.365, 3.288, 20.181], [5.53, 1.405, 21.964], [0.811, 3.334, 16.996], [1.324, 1.47, 25.616], [9.01, 1.464, 25.658], [0.553, 6.058, 16.686], [9.338, 6.718, 23.847], [3.767, 4.97, 25.654], [5.665, 10.257, 19.793], [10.459, 8.406, 18.788], [6.892, 4.611, 14.836], [1.907, 0.805, 17.365], [9.402, 4.444, 15.24], [6.861, 10.267, 18.679], [5.304, 7.242, 16.614], [6.677, 8.999, 17.866], [8.77, 3.581, 20.358], [2.188, 5.812, 16.482], [2.855, 1.489, 21.854], [0.711, 8.694, 17.327], [7.665, 3.489, 16.891], [2.89, 5.218, 17.918], [5.313, 2.965, 13.022], [8.64, 10.221, 13.153], [4.265, 1.867, 18.16], [0.936, 2.421, 19.605], [9.03, 4.914, 21.032], [0.24, 9.83, 19.755], [8.033, 10.281, 19.633], [8.014, 4.937, 22.221], [0.684, 1.956, 17.934], [4.303, 9.567, 16.057], [2.921, 7.499, 16.086], [6.224, 2.932, 14.407], [9.666, 1.298, 17.719], [10.454, 5.018, 21.656], [6.752, 0.987, 17.799], [7.897, 5.938, 16.71], [2.492, 4.772, 15.214], [4.141, 8.226, 16.785], [8.136, 4.622, 15.933]]}, "run_times": ["melt and quench of 2 cells with the learned potential PET-MAD, 64 runs (176 atoms): 3,109 to 8,227 s each on 4 vCPUs (AMD EPYC, Intel Xeon).", "r²SCAN relaxation, 126 runs (176 atoms): 161 to 2,006 s each on 16 vCPUs (AMD EPYC, Intel Xeon).", "HSE06 single point, 3 runs (176 atoms): 823 to 1,023 s each on 16 vCPUs (AMD EPYC)."]}